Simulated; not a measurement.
{"fragment": "SiH4", "formula": "SiH4", "covered_by": "CH3*, 12 in the cell, or 7.9 a nm²", "face": "TaSi₂(10-12)", "about": "Part of a network of reactions for the thermal atomic layer deposition of TaSi2 on itself. The slab was cut from the crystal at rev-vdW-DF2's lattice (a = 4.800, c = 6.586 Å), and is 7.6 Å thick, with its lowest 52% of atoms held and Si outermost. In rev-vdW-DF2 it had the lowest surface energy of 24 endings of 6 low-index faces that aren't polar, each in its smallest cell, at chemical potentials midway between those of the film's equilibria with its two neighbouring solids. In rev-vdW-DF2's tests of this slab with Cl, CO and an adatom, a finer k-mesh than the energies' moved an energy of adsorption by up to 0.009 eV (0.6%), a wider cell (where the site was the same) by 0.01 eV (0.7%), and more held layers by 0.06 eV (3.8%), where the percentages are of those energies' mean size.", "method": "Plane-wave PAW DFT in our DFT code. rev-vdW-DF2 made the structures and vibrations, from starts that learned potentials proposed, and r²SCAN+rVV10, optB88-vdW and RPBE are single points on those structures. optB88-vdW is close kin to rev-vdW-DF2, so their agreement shows little. RPBE has no dispersion, so it binds large fragments too weakly, to the slab and to each other. A star marks what is adsorbed. Energies are electronic, with no zero-point energy unless they say so. PET-MAD ran with D3 dispersion. The slab is Ta27Si60, with its lowest 45 atoms held, in a cell of 1.53 nm² by 25 Å, with a dipole correction. Its k-mesh is 2×2 shifted for structures and 3×3 shifted for energies, which are extrapolated from a Gaussian smearing of 0.2 eV. Each energy had a search for lower electronic states. rev-vdW-DF2's also tested for a magnet, and the other methods have spin only where it found one. In a bond or a structure the slab's atoms are marked (s) and the layer's (l), and z is from the slab's highest atom under the layer alone. Atoms count as bonded within 1.22 times the sum of their covalent radii plus 0.1 Å, and hollows of different stacking aren't told apart. Wavenumbers are with the slab held still, so by the reduced mass the stretch of a bond to one of its atoms is too low, by up to about half where that atom is much the lighter. The layer is held still too, so the stretch of a heavy atom's bond to one of its light atoms can be several times too low. The layer's copies are spectators, and whatever the equation names is added to them. Every structure has that same count, which stay whole on the slab but are arranged anew, and its energy is taken against the layer alone, as its own search arranged it, which needn't be the lowest way. What is added can squeeze the spectators into the rest of a small cell, which can cost more than on a wide face at this coverage. Only a metal atom that is added, bare or in a complex, may bond to spectators, and not if one of its ligands is their like. Any other bond to one counts as another species, and so as another step. Whether such a layer would form, or last at a process's temperature, isn't tested here.", "the_layer_alone_in_rev-vdW-DF2": {"copies_by_their_bonds": {"C to 1 Si": 7, "C to 1 Si and 1 Ta; H to 1 Ta": 3, "C to 1 Ta": 2}, "it_rebuilds_the_face": "It moves atoms of the slab by up to about 1.1 Å."}, "known_errors": ["Against 9 binding energies of H, O and small molecules on Ru, Rh and Ir, derived from measurements, the mean absolute error was 0.33 eV (29% of the mean size) in rev-vdW-DF2, 0.49 (43%) in r²SCAN+rVV10, 0.33 (29%) in optB88-vdW and 0.29 (25%) in RPBE. In rev-vdW-DF2, all of them were too strong. RPBE's error is mostly that of NH₃ and two alkanes, which it binds too weakly or not at all. In rev-vdW-DF2, 7 differences between them of over 0.2 eV (0.61 on average) were 25% off, and 100% had the right sign. So rev-vdW-DF2 missed our pass mark (0.2 eV and 25%, with differences under 50% off and 85% right in sign). Trends between faces are barely tested. No measured case had a halogen, a precursor or a large ligand, or was on Mo or a compound.", "That check is of clean faces. Among spectators only two values were checked, water's binding among O on Ru and CO's barrier to burning among O on Rh (with 0.44 of a layer, against the measured 0.5), and the mean absolute error was 0.18 eV (20% of the mean size) in rev-vdW-DF2, 0.33 (37%) in r²SCAN+rVV10, 0.18 (21%) in optB88-vdW and 0.27 (30%) in RPBE. These are too few for a pass.", "A lower arrangement may exist. A fragment that is no step's reactant has seldom had such a start.", "Of 161 random states and tops on covered faces, a search twice as long from another seed found one lower by over 0.1 eV for 29 (18%), by 1.12 eV at most, and only a higher one for 25. It found one for 1 of the 2 that had none.", "In 14 random cases with no spin in the narrower cells, VASP's r²SCAN+rVV10 gave the saddles' heights over their two ends within 0.008 eV of this program's on average (1.0% of their mean size), and 0.04 eV at worst."], "search": "The learned potential PET-MAD relaxed 112 starts, and then 64 changes to the lowest. The starts brought the free molecule down onto the layer or into a hole in it, or took its poses from the clean face, so a lower form may lie behind a barrier. One more had DFT's state on the clean face, held while the spectators settled. Some were set aside, as it broke up (12 starts); one of the slab's atoms left its site (3 starts). Another learned potential relaxed the lowest again. DFT relaxed 5 of the proposed structures.", "reaction": "SiH4(g) → SiH4*", "its_energy_eV": {"covered": {"rev-vdW-DF2": -0.81, "r²SCAN+rVV10": -1.08, "optB88-vdW": -0.68, "RPBE": 0.22, "range": "1.30 eV, 186% of their mean size (0.40 eV without RPBE)", "signs": "differ, but only by RPBE's"}, "clean": {"rev-vdW-DF2": -0.81, "r²SCAN+rVV10": -0.91, "optB88-vdW": -0.65, "RPBE": -0.19}}, "rise_from_the_clean_face_eV": {"rev-vdW-DF2": 0.0, "r²SCAN+rVV10": -0.17, "optB88-vdW": -0.03, "RPBE": 0.42, "range": "0.59 eV, 381% of their mean size (0.17 eV without RPBE)", "signs": "differ, but only by RPBE's"}, "in_rev-vdW-DF2": {"bonded": "Si to 1 Si and 2 Ta; H to 1 Ta (×2)", "bonded_on_the_clean_face": "Si to 1 Si and 2 Ta; H to 1 Ta (×2)", "bonds_to_the_slab_Å": {"Si1–Ta(s)": [2.63, 2.63], "Si1–Si(s)": [2.67], "H3–Ta(s)": [1.89], "H5–Ta(s)": [1.89]}, "own_bonds_Å": {"Si1–H2": 1.51, "Si1–H3": 1.71, "Si1–H4": 1.49, "Si1–H5": 1.89}, "bader_charge_e": -0.73, "bader_charges_e": {"Si1": 1.61, "H2": -0.65, "H3": -0.57, "H4": -0.64, "H5": -0.49}, "work_function_eV": {"the_layer_alone": 3.86, "with_it": 3.69}, "wavenumbers_cm-1": "149 224 311 440 513 561 629 697 872 929 1119 1521 1538 2067 2163", "to_the_nearest_spectators_Å": ["H2–H(l) 2.19", "H4–C(l) 2.44", "H3–H(l) 2.58"], "structure_Å": "Si1 0.00 0.00 0.31; H2 -0.54 -0.59 1.59; H3 1.41 -0.95 0.42; H4 0.46 1.35 0.73; H5 -1.54 0.94 -0.26; Ta(s) -1.50 -0.06 -1.85; Ta(s) 1.57 -1.18 -1.44; Si(s) -0.80 -2.32 -0.75; H(l) -2.70 -0.39 1.92; C(l) -0.97 3.26 1.25; H(l) 3.25 -1.44 2.16"}, "doubts": ["Some of these results are doubtful; see the notes after them."], "notes_on_the_results": {"doubts": ["SiH4*, with the layer, moves an atom of the slab by about 1.5 Å, so it doesn't simply lie on the face as that was cut.", "On PET-MAD 12 of 112 starts of SiH4* broke up, so it may split where it reaches the slab, as most of those starts put it in a ready hole in the layer. Its state is only the lowest that stayed whole.", "In rev-vdW-DF2 2 of 4 starts of SiH4* on the clean face didn't stay as they were. The lowest of those became SiH3* + H*, 0.23 eV above the given state, which may be short-lived."]}, "run_times": ["a search for a fragment's layers with the learned potential PET-MAD (167 atoms): 6,184 s on 16 vCPUs (AMD EPYC).", "anneals by molecular dynamics, and relaxations with a learned potential, and not DFT (135 atoms): 141 s on one shared H100.", "relaxations with a learned potential, and not DFT, 2 runs (135 to 140 atoms): 1 to 2 s each on one shared H100.", "rev-vdW-DF2 relaxation of a slab in our DFT code, 10 runs (135 to 140 atoms): 171 to 693 s each on 16 vCPUs (AMD EPYC, Intel Xeon).", "rev-vdW-DF2 single point on a slab in our DFT code, with a search for lower electronic states, 4 runs (135 to 140 atoms): 43 to 741 s each on 16 vCPUs (AMD EPYC, Intel Xeon).", "a search for a fragment's poses with the learned potential PET-MAD (92 atoms): 251 s on 16 vCPUs (AMD EPYC).", "a search for a fragment's poses among spectators with the learned potential PET-MAD (140 atoms): 1,732 s on 16 vCPUs (AMD EPYC).", "a search for spectators' places around a held fragment with the learned potential PET-MAD (140 atoms): 604 s on 16 vCPUs (AMD EPYC).", "r²SCAN+rVV10 single point on a slab in our DFT code, with a search for lower electronic states, 3 runs (135 to 140 atoms): 309 to 460 s each on 16 vCPUs (AMD EPYC, Intel Xeon).", "optB88-vdW single point on a slab in our DFT code, with a search for lower electronic states, 3 runs (135 to 140 atoms): 128 to 212 s each on 16 vCPUs (AMD EPYC, Intel Xeon).", "RPBE single point on a slab in our DFT code, with a search for lower electronic states, 3 runs (135 to 140 atoms): 63 to 123 s each on 16 vCPUs (AMD EPYC, Intel Xeon).", "rev-vdW-DF2 force constants of an adsorbate by finite differences in our DFT code (140 atoms): 526 s on 16 vCPUs (AMD EPYC).", "rev-vdW-DF2 relaxation with a molecule's height held in our DFT code, with the learned potential PET-MAD choosing the steps, 2 runs (140 atoms): 145 to 157 s each on 16 vCPUs (AMD EPYC)."]}